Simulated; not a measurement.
{"formula": "Ti4CrBi2", "space_group": "I4/mcm", "property": "Bader charges", "method": {"name": "r²SCAN, with Bader's analysis of the density", "program": "our DFT code", "known_error": "In our tests on over 100 crystals, our DFT code's and VASP's mean charges of an element differed by 0.01 e in the median, and by about 0.3 e at most, in perchlorates, where our DFT code's match a calculation with all the electrons."}, "notes": ["A Bader charge is not an oxidation state: in a salt it's usually smaller, and in an alloy it also counts how the atoms share the space.", "Our own script averages the atoms' charges, and gives any maximum of the density on a bond between two like atoms of a non-metal or metalloid to those atoms.", "Electrons between the atoms, as in an electride, count as an atom's unless the density has a maximum there.", "The values leave out spin–orbit coupling.", "The remaining notes are on the crystal's structure and ground state.", "r²SCAN can give a metal moments that are too large, or that the real one lacks, and can choose the wrong order."], "values": {"mean_charges_e": {"Ti": 1.05, "Cr": -1.74, "Bi": -1.24}, "mean_basin_volumes_Å3": {"Ti": 12.7, "Cr": 19.1, "Bi": 35.7}}, "structure": {"cell": {"a": 10.515, "c": 5.113}, "sites": [["Ti", "16k", 0.079, 0.1925, 0], ["Cr", "4a", 0, 0, 0.25], ["Bi", "8h", 0.1416, 0.6416, 0]], "relaxed_in": "r²SCAN", "starting_structure": "a calculated one from the Materials Project"}, "ground_state": {"method": "r²SCAN", "program": "our DFT code", "energy_above_hull_meV_per_atom": 0, "magnetic_order": "ferrimagnetic"}, "run_times": {"this_property": ["Our DFT code, r²SCAN single point with Bader charges (14 atoms, 320 k-points, spin-polarised): 86 s on 16 vCPUs (AMD EPYC)."]}}